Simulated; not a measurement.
{"formula": "In2Te3", "space_group": "Imm2", "property": "an insulator's gap by self-consistent GW, with excitons in the screening", "method": {"name": "QSGW with the vertex, starting from the crystal as relaxed in r²SCAN+rVV10", "program": "VASP 6.6.1; our DFT code", "as_run": ["QSGW with the vertex, by VASP on top of our DFT code's G₀W₀, on the structure that r²SCAN+rVV10 relaxed in our DFT code, without spin–orbit coupling or phonons. Starting from HSE06, the levels and orbitals are iterated in both G and the screening, first plainly and then with the attraction between electrons and holes in the screening."], "by_quantity": ["band gap, least direct gap: QSGW with the vertex"], "in_general": "Quasiparticle self-consistent GW, with a vertex that adds the attraction between electrons and holes to its screening, and so removes most of plain QSGW's excess. A like method missed measured gaps by 0.3 eV on average over 101 crystals (Großmann and colleagues, 2025). Spin–orbit coupling and phonons, which both narrow gaps, are left out. Our DFT code calculates the first step and VASP the further cycles. Our own scripts extrapolate the first step in plane waves and k-points, add the cycles' change, corrected for their coarse mesh, and interpolate onto denser bands.", "caveats": ["The vertex's step is from 12 k-points, with 22 filled bands and 37 empty ones. The numerical error is about ±0.12 eV, its largest part from the vertex's bands and cycles.", "The real crystal is zinc blende with a third of its In sites empty, at random or in a large superstructure. This is a small ordered model of it, in Imm2."]}, "notes": ["QSGW with the vertex, by VASP on top of our DFT code's G₀W₀, on the structure that r²SCAN+rVV10 relaxed in our DFT code, without spin–orbit coupling or phonons. Starting from HSE06, the levels and orbitals are iterated in both G and the screening, first plainly and then with the attraction between electrons and holes in the screening.", "The attraction between electrons and holes makes the electrons screen more strongly, and that is what narrows the gap.", "Spin–orbit coupling on In and Te can narrow the gap by tenths of an eV or more where their p or d states form a band edge, above all a degenerate one."], "structure": {"cell": {"a": 4.377, "b": 13.18, "c": 6.246}, "sites": [["In", "4d", 0, 0.16, 0], ["Te", "2a", 0, 0, 0.2784], ["Te", "4d", 0, 0.3502, 0.2086]], "relaxed_in": "r²SCAN+rVV10", "starting_structure": "a calculated one from the Materials Project"}, "values": {"band_gap_by_QSGW_with_the_vertex_in_eV": 1.17, "least_direct_gap_by_QSGW_with_the_vertex_in_eV": 1.21}, "notes_on_the_results": {"notes": ["Band gap by QSGW with the vertex: 1.17 eV, indirect, from the zone-boundary point k = (0, 1, 0) to Γ. The least direct gap is 1.21 eV, at Γ. Other k-points, in another valley or along a flat band, lie so near an edge in energy that whether the gap is direct is too close to tell. Here k is in the reciprocal axes of the conventional cell.", "Between the two edge states HSE06 gives a gap of 0.93 eV, one step of GW from it gives 1.25, QSGW gives 1.36 and QSGW with the vertex gives 1.17."], "on_the_method": {"uncertainty_of_the_calculation": {"band gap": "0.12 eV"}}}, "run_times": {"this_calculation": ["Our DFT code, G₀W₀@HSE06 quasiparticle energies with their ground state (5 atoms, 32 k-points, 446 bands, 100 eV screening cutoff): 9.9 min on 4 vCPUs (Intel Xeon).", "Our DFT code, G₀W₀@HSE06 quasiparticle energies with their ground state (5 atoms, 72 k-points, 446 bands, 100 eV screening cutoff): 10 min on 16 vCPUs (Intel Xeon).", "Our DFT code, G₀W₀@r²SCAN quasiparticle energies with their ground state, 4 runs (5 atoms, 4 k-points): from 51 s (446 bands, 100 eV screening cutoff) to 16 min (1,760 bands, 260 eV screening cutoff) on 4 vCPUs (Intel Xeon), summing to 23 min.", "Our DFT code, r²SCAN+rVV10 single point with band energies (5 atoms, 135 k-points, bands at 21 k-points): 24 s on 4 vCPUs (Intel Xeon)."]}}